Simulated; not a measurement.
{"property": "XPS core-level shifts at a defect", "host": "bulk 2H-MoS₂", "formula": "MoS2", "space_group": "P6_3/mmc", "defect": "Se on a site of S next to an interstitial H", "symbol": "Se_S–H_i(-1)", "charge": -1, "series": ["Core-level shifts of Se in bulk 2H-MoS₂", "Core-level shifts of the host's atoms around a guest on a site of S next to an interstitial H in bulk 2H-MoS₂"], "method": "Every value is calculated by DFT, and not measured, in the plane-wave PAW program VASP 6.6.1. The cell has 120 sites, on the measured lattice (Physical Review B 65, 0921051, 2002), with one mean-value k-point, a cutoff of 320 eV and the PAW files H, Mo_sv, S_GW and Se_GW. The start is the lowest state of this charge in an earlier search of many sites, shapes and spins, in r²SCAN and HSE06. Its relaxation is in the meta-GGA r²SCAN, as a closed shell. That state's bonds, charges and core levels are used to choose at most three atoms, within 5.5 Å of the defect. On that structure, r²SCAN, the screened hybrid HSE06 and the GGA PBEsol give each one's binding energy as the difference of two total energies (ΔSCF), without and with a whole core hole. Its electron leaves the cell, the valence electrons relax, and the atoms and the other core electrons are held. The hole has no spin, and there is no spin–orbit coupling. Such an energy holds a constant of the PAW file, so only its shift is given, from a reference in the same supercell. Our own code aligns each cell with the perfect one by its far atoms' core levels, and takes out the potential of a charged defect's images, as Kumagai and Oba's point charges (Phys. Rev. B 89, 195205) in the crystal's calculated static permittivity. Bader charges are from critic2, with the smooth valence density summed in the whole density's basins, so they can differ from all-electron ones. The warm-ups start from neutral atoms' density, which in a charged cell draws a harmless warning from VASP's mixer (BRMIX).", "definitions": "A positive shift is to a higher binding energy. It's that between two peaks of one sample, with one Fermi level, in the limit of few defects. A defect that moves the Fermi level also moves all the peaks together, which isn't counted. A charged defect's own potential is counted, with no screening by free carriers or by a nearby defect of the other sign. The initial-state part is from the Kohn–Sham core level in the ground state, and the screening part is the rest, which is negative where the electrons screen the hole better than at the reference. The final state is the one that an SCF with a closed shell reached, and there are no satellites, widths or intensities. Few atoms lie beside a dilute defect, so a shift doesn't show that its peak could be seen. A small v is a vacancy.", "lab_check": "This method missed its lab check, whose mark was a mean miss of 25%. On 36 shifts of a host's atom with one or two known bonds changed, r²SCAN's mean miss was 0.63 eV, or 56% of the measured shifts' mean size (59% in HSE06 and 52% in PBEsol). Of the 34 that were measured at 0.3 eV or more, it gave 33 the right sign and 1 almost no shift, but it gave the smaller shift of Si–H in silicon the wrong sign. All are lines of O, C, Si, Ge or As, so no metal's line was checked, and none was measured at a lone defect in a bulk crystal. They are of the same bond at a surface, at an interface or in a film, where its strain, screening and charge differ. Our shift was too large in 13 of the 14 where our defect was charged (mostly O–H), and too small in 15 of the 22 where it was neutral. On 6 shifts between two forms of a guest, mostly in heavily doped or implanted samples, r²SCAN's mean miss was 2.55 eV (89%), with every sign right. Most of that miss is from two shifts in SiO₂ between forms of opposite charge, which it made about 2.5 times too large.", "known_error": "In our tests in r²SCAN, a cell about twice as large moved 35 shifts at 16 charged defects by a mean 0.02 eV (1.5% of their mean size) and at most 0.08, and 12 shifts at 6 neutral ones by a mean 0.04 eV (6%) and at most 0.15, at a deep defect in silicon. A cutoff of 600 eV with harder PAW files for the light elements moved 20 shifts by a mean 0.01 eV (0.7%). Like atoms' core levels in the perfect cells differ by up to 0.04 eV, and mostly by under 0.01, so a shift of under 0.1 eV means little. Searching 61 defects again, with three times the random moves, found a lower state at 7 of their 183 stable charges (4%).", "notes": ["H has no core level.", "In our test on one pair of gas molecules, the frozen core of this PAW file for Mo made the Mo 3d shift 7% larger than all-electron ΔSCF's in PySCF.", "In our tests on a few gas molecules, the frozen core of this PAW file for S made S 2p shifts about 6% larger than all-electron ΔSCF's in PySCF."], "lines": [{"line": "Se 3d", "atom": "Se2", "which": "the defect's own Se", "neighbours_in_r²SCAN": "3 Mo at 2.52 to 2.53 Å and 7 S at 3.18 to 3.24 Å", "Bader_charge_in_r²SCAN_e": -0.41, "against": "the line of Se_S(0) in the same crystal", "shift_eV": {"r²SCAN": -0.16, "HSE06": -0.12, "PBEsol": -0.18}, "agreement_between_methods": "The three methods agree on the sign. They span 0.06 eV, or 39% of their mean size.", "parts_in_r²SCAN_eV": {"initial_state": -0.13, "screening": -0.03}, "alignment_and_images_included_in_r²SCAN_eV": -0.18, "reference_sites_in_r²SCAN": [{"neighbours": "3 Mo at 2.52 Å and 7 S at 3.19 to 3.23 Å", "Bader_charge_e": -0.41}]}, {"line": "Mo 3d", "atom": "Mo8", "which": "the Mo whose bonds the defect changes most, or one of several such, which is on or near a site of its own, 2.5 Å from the nearest part of the defect", "neighbours_in_r²SCAN": "5 S at 2.40 Å and 1 Se at 2.53 Å", "Bader_charge_in_r²SCAN_e": 1.19, "against": "the line of Mo in the perfect crystal", "shift_eV": {"r²SCAN": -0.27, "HSE06": -0.22, "PBEsol": -0.28}, "agreement_between_methods": "The three methods agree on the sign. They span 0.06 eV, or 23% of their mean size.", "parts_in_r²SCAN_eV": {"initial_state": -0.2, "screening": -0.07}, "alignment_and_images_included_in_r²SCAN_eV": -0.17, "reference_sites_in_r²SCAN": [{"neighbours": "6 S at 2.40 Å", "Bader_charge_e": 1.24}]}, {"line": "S 2p", "atom": "S3", "which": "an S that is bonded to H, and is on or near a site of its own, 1.4 Å from the nearest part of the defect", "neighbours_in_r²SCAN": "1 H at 1.44 Å and 3 Mo at 2.43 to 2.73 Å", "Bader_charge_in_r²SCAN_e": -0.43, "against": "the line of S in the perfect crystal", "shift_eV": {"r²SCAN": 0.06, "HSE06": 0.05, "PBEsol": 0.01}, "agreement_between_methods": "The three methods agree that it's within 0.1 eV of zero. They span 0.05 eV.", "parts_in_r²SCAN_eV": {"initial_state": -0.03, "screening": 0.09}, "alignment_and_images_included_in_r²SCAN_eV": -0.17, "reference_sites_in_r²SCAN": [{"neighbours": "3 Mo at 2.40 Å", "Bader_charge_e": -0.62}]}], "structure_in_r²SCAN": {"shape": "One H lies between the sites, with 1 S at 1.44 Å. One Se lies on a 3-fold site of S, with 3 Mo at 2.52 to 2.53 Å, 1 H at 2.98 Å and 7 S at 3.18 to 3.24 Å. Those two atoms are 2.98 Å apart.", "largest_force_eV_per_Å": 0.03, "triplet_above_the_closed_shell_at_this_structure_and_k_point_eV": 0.44, "nearest_and_most_shifted_atoms": {"columns": "atom, x, y and z (Å from the defect's middle), Bader charge (e), and initial-state shift (eV; Mo 3d, S 2p and Se 3d) from its own site in the perfect crystal, or for one of the defect's own atoms from its reference", "rows": ["H1 1.019 0.589 -0.917 -0.04 –", "Se2 -1.019 -0.588 0.917 -0.41 -0.13", "S3 1.997 1.157 -1.807 -0.43 -0.03", "S4 0.542 -1.524 -1.985 -0.64 -0.24", "S5 -1.054 1.234 -1.986 -0.64 -0.25", "Mo6 0.578 -1.517 2.630 +1.19 -0.20", "Mo7 -1.025 1.259 2.629 +1.19 -0.20", "Mo8 -2.626 -1.516 2.629 +1.19 -0.20", "S9 2.161 -0.596 1.088 -0.64 -0.11", "S10 0.565 2.172 1.087 -0.64 -0.11", "Mo11 2.125 -0.576 -3.506 +1.21 -0.41", "Mo12 0.559 2.134 -3.505 +1.21 -0.41", "S13 0.568 -3.349 1.078 -0.63 -0.11", "S14 -2.615 2.166 1.077 -0.63 -0.11", "S15 -4.206 -0.592 1.075 -0.63 -0.09", "S16 -2.616 -3.348 1.076 -0.63 -0.10", "Mo17 3.747 2.168 -3.645 +1.16 -0.90", "S18 2.123 1.230 -5.088 -0.66 -0.38", "S19 5.279 1.261 -2.018 -0.65 -0.38", "S20 3.730 3.947 -2.016 -0.65 -0.39", "Mo21 -2.624 2.151 -3.552 +1.23 -0.32", "S22 0.561 3.974 -5.086 -0.64 -0.32"]}, "references": {"Se_S(0)": "One Se lies on a 3-fold site of S, with 3 Mo at 2.52 Å and 7 S at 3.19 to 3.23 Å."}, "primitive_cell_Å": ["3.1690 0.0000 0.0000", "-1.5845 2.7444 0.0000", "0.0000 0.0000 12.3240"], "supercell_matrix": [[4, 0, 0], [0, -1, -1], [3, 5, 0]], "nearest_image_Å": 12.7}, "run_times": ["r²SCAN relaxation in VASP, with core levels and a triplet's single point, 2 runs (120 to 121 atoms): 391 to 961 s each on 16 vCPUs (AMD EPYC, Intel Xeon).", "r²SCAN relaxation of the perfect cell in VASP, with core levels (120 atoms): 196 s on 16 vCPUs (AMD EPYC).", "r²SCAN single point in VASP, and its Bader charges in critic2, 3 runs (120 to 121 atoms): 137 to 260 s each on 16 vCPUs (AMD EPYC, Intel Xeon).", "r²SCAN single points without a core hole and with each, in VASP, from a semilocal warm-up, 4 runs (120 to 121 atoms): 333 to 1,427 s each on 16 vCPUs (AMD EPYC, Intel Xeon).", "HSE06 single point without a core hole, in VASP, from a semilocal warm-up, 3 runs (120 to 121 atoms): 1,148 to 1,447 s each on 16 vCPUs (AMD EPYC, Intel Xeon).", "HSE06 single point with a core hole, in VASP, from a semilocal warm-up, 6 runs (120 to 121 atoms): 765 to 1,133 s each on 16 vCPUs (AMD EPYC, Intel Xeon).", "PBEsol single points without a core hole and with each, in VASP, from a semilocal warm-up, 4 runs (120 to 121 atoms): 154 to 312 s each on 16 vCPUs (AMD EPYC, Intel Xeon).", "PBEsol single point without a core hole, in VASP, from a semilocal warm-up (120 atoms): 152 s on 16 vCPUs (AMD EPYC)."]}